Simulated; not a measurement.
{"formula": "Ag2NiF8", "space_group": "P2_1/c", "property": "refractive index and optical absorption", "method": {"name": "r²SCAN+U by independent particles, moved to HSE06's gap, without excitons, local fields, phonons or spin–orbit coupling", "program": "dft", "known_error": "We have no test on magnets, and in our tests on 54 other crystals with direct gaps over 1.2 eV, it missed the refractive index measured below the gap by 3% on average."}, "notes": ["In a magnet one shift for all transitions is crude, and those within an ion's own shell, which colour many such crystals, are missing.", "The onsets share the error of HSE06's gap. In our tests on 44 magnetic insulators of 3d metals, HSE06 missed the measured gap, mostly an edge of absorption, by 0.7 eV on average, and was usually too wide.", "Coordinates of k are in the reciprocal axes of the conventional cell.", "The remaining notes are on the crystal's structure and ground state.", "In our tests on five chlorides and bromides, the gap in r²SCAN with a U was up to 1.5 eV too narrow. We have tested no fluoride, whose gap may be several eV too narrow.", "r²SCAN+U can choose the wrong magnetic order, or give one to a crystal that really has none."], "structure": {"cell": {"a": 5.448, "b": 5.162, "c": 10.871, "beta": 108.79}, "sites": [["Ag", "4e", 0.3591, 0.2249, 0.3259], ["Ni", "2a", 0, 0, 0], ["F", "4e", 0.0551, 0.1387, 0.1788], ["F", "4e", 0.1555, 0.1986, 0.4436], ["F", "4e", 0.3332, 0.6902, 0.5295], ["F", "4e", 0.4396, 0.7341, 0.2886]], "relaxed_in": "r²SCAN+U (U = 2.4 eV on Ni)", "starting_structure": "a guess, made by putting other elements into another crystal's structure, and relaxing or resizing it with learned potentials"}, "values": {"refractive_index_at_long_wavelengths": 1.97, "electronic_permittivity": 3.87, "refractive_index_at_589_nm": 2.21, "refractive_index_at_589_nm_by_polarisation": {"along b": 1.72, "at 28° from c": 2.39, "at 47° from a": 2.45}, "birefringence_at_long_wavelengths": 0.528, "birefringence_at_589_nm": 0.727, "abbe_number": null, "onset_of_direct_absorption_at_1_per_μm_eV": 2.31, "onset_above_band_gap_eV": 0.01, "onset_of_direct_absorption_at_10_per_μm_eV": 2.65, "direct_absorption_at_589_nm_per_μm": 0, "efficiency_of_an_ideal_solar_cell_0.5_μm_thick_by_direct_absorption_percent": 15.8}, "ground_state": {"method": "r²SCAN+U", "program": "dft", "energy_above_hull_meV_per_atom": 0, "magnetic_order": "antiferromagnetic"}, "notes_on_the_results": {"notes": ["Every transition is moved up by 0.98 eV, which makes the least direct gap 2.31 eV, as in HSE06. That is also its band gap, to within 0.02 eV.", "The transition across r²SCAN+U's least direct gap, at the zone-boundary point k = (0.5, 0, 0), is weak: its Kane energy 2|p|²/m is 0.09 eV, as a mean over polarisations. The first transition at that point whose mean Kane energy is 1 eV or more lies 2.79 eV higher.", "Some polarisation reaches 1 per μm at 2.31 eV, and at 2.42 eV all of them do, a spread of 0.11 eV. The first polarisation lies at 11° from a and the last at 34° from c, 86° apart.", "Up to 9 eV, the mean ε₂, smoothed by 0.1 eV, has peaks of 3.6 at 3.1 eV, 3.8 at 4.0 eV and 3.8 at 5.7 eV.", "The mean index rises by 0.3736 from 656 to 486 nm, for an Abbe number of 3.3, which doesn't count, since the crystal absorbs at or near those wavelengths.", "Sunlight (AM1.5G) offers 8.9 mA/cm² above the band gap of 2.30 eV, of which a film 500 nm thick on a mirror, with no reflection at its front, absorbs 8.6. With only the radiative loss of a perfect absorber with that gap, a film's efficiency would be 15.8%."]}, "run_times": {"this_property": ["HSE06 single point with band energies (22 atoms, 24 k-points, bands at 5 k-points, spin-polarised): 81 s on 16 vCPUs (AMD EPYC).", "r²SCAN+U single point with independent-particle optics (22 atoms, 140 k-points, 70-point k-mesh for the optics, 186 bands, k·p interpolation between the k-points, spin-polarised): 96 s on 16 vCPUs (AMD EPYC).", "r²SCAN+U single point with independent-particle optics (22 atoms, 140 k-points, 1 k-point for the optics, 39 empty bands, spin-polarised): 88 s on 16 vCPUs (AMD EPYC).", "Together these used 71 vCPU-minutes."]}}